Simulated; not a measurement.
{"formula": "Cu2PSe3", "space_group": "Imm2", "property": "plasma frequency and Fermi velocity", "method": {"name": "r²SCAN", "program": "The DFT code and BoltzTraP2 26.3.1", "known_error": "In our tests on 28 metals, its plasma frequencies missed the measured ones by 13% in the median and were mostly too high, most of all in the magnets Fe and FeSn, at 1.7 and 2.6 times the measured."}, "notes": ["BoltzTraP2 interpolated the bands from 711 irreducible k-points. The sums over the Fermi surface are at 300 K, without spin–orbit coupling. The plasma frequency is Drude's, unscreened. All electrons are taken to have one mean free path λ, which isn't calculated. Correlations that make electrons heavier are left out."], "caution": "Some of these results are doubtful; see the notes after them.", "values": {"plasma_frequency_eV": 2.87, "rms_fermi_velocity_1e5_m_per_s": 4.75, "resistivity_times_mean_free_path_1e-16_ohm_m2": 42.1, "lowest_plasma_frequency_eV": 0.91, "highest_plasma_frequency_eV": 4.8, "resistivity_times_mean_free_path_along_best_axis_1e-16_ohm_m2": 18.2, "resistivity_times_mean_free_path_along_worst_axis_1e-16_ohm_m2": 140}, "structure": {"cell": {"a": 4.315, "b": 11.357, "c": 5.032}, "sites": [["Cu", "4d", 0, 0.3358, 0], ["P", "2a", 0, 0, 0.0044], ["Se", "2b", 0, 0.5, 0.3044], ["Se", "4d", 0, 0.1611, 0.2729]], "relaxed_in": "r²SCAN", "starting_structure": "a calculated one from the Alexandria database"}, "ground_state": {"method": "r²SCAN", "program": "dft", "energy_above_hull_meV_per_atom": 46, "magnetic_order": "none"}, "notes_on_the_results": {"notes": ["The plasma frequency is 4.80 eV along a, 0.95 along b and 0.91 along c, with a root mean square of 2.87. On their own k-mesh, these sums have 0.29 states per eV and atom at the Fermi level.", "The resistivity times λ is 18.2 × 10⁻¹⁶ Ω m² along a, 109 along b and 140 along c, with a harmonic mean of 42.1.", "Its free electrons move almost only along one direction. Such a metal often opens a gap by a Peierls distortion, which needs a larger cell or less symmetry than the relaxation allows."]}, "run_times": {"this_property": ["r²SCAN single point with band energies (6 atoms, 432 k-points, bands at 110 k-points): 25 s on 4 vCPUs (AMD EPYC).", "r²SCAN single point with band energies, 4 runs (6 atoms, 432 k-points): from 10 s (bands at 308 k-points) to 28 s (bands at 711 k-points) on 16 vCPUs (AMD EPYC), summing to 71 s.", "BoltzTraP2, band interpolation and Boltzmann transport, 3 runs (6 atoms, 3 bands): from 3 s (110 irreducible k-points) to 4 s (711 irreducible k-points) on 4 vCPUs (AMD EPYC), summing to 10 s.", "Together these used 21 vCPU-minutes."]}}